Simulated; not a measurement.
{"formula": "B2CS", "space_group": "I-42d", "property": "surface energy and band edges", "of": {"face": "(1 1 2)", "terminations": ["B, with B at 0.31 Å and CS at 0.75 Å beneath it as cut", "CS, with B at 0.44 Å beneath it as cut"]}, "method": {"name": "r²SCAN on a slab", "program": "dft"}, "notes": ["The cut breaks 6.8 B–C (1.65 Å) and 6.8 B–S (1.96 Å) bonds per nm², for the two new faces together.", "The slab's two sides differ, so its energy and stress are their means, and any pair of numbers is in the order of the terminations.", "The slab is bare and stoichiometric. A learned potential (PET-OMat) chose its cut.", "The remaining notes are on the crystal's structure and ground state.", "The gap in r²SCAN is typically 20 to 30% too narrow, by our tests."], "caution": "Some of these results are doubtful; see the notes after them.", "structure": {"cell": {"a": 4.149, "c": 8.201}, "sites": [["B", "8d", 0.1853, 0.25, 0.125], ["C", "4a", 0, 0, 0], ["S", "4b", 0, 0, 0.5]], "relaxed_in": "r²SCAN", "starting_structure": "a calculated one from the Alexandria database", "slab": {"atoms": 128, "thickness_A": 19.1, "surface_cell": {"a": 7.74, "b": 7.74, "gamma": 81.3}}}, "values": {"mean_surface_energy_J_per_m2": null, "ionisation_energy_eV": null, "electron_affinity_eV": null}, "ground_state": {"method": "r²SCAN", "program": "dft", "energy_above_hull_meV_per_atom": 75, "magnetic_order": "none"}, "notes_on_the_results": {"notes": ["As cut, the slab has an electric field inside, from a polar cut or from charge that passes between its sides, and it wasn't relaxed. Another termination of this face needn't have one. Such a field tilts a slab's levels, and makes its energy depend on its thickness. So its figures are unreliable, and none is given as a value."], "on_the_method": {"known_error": "None applies, since it gives no value."}}, "run_times": {"this_property": ["The learned potential PET-OMat, first guess at the structure, which DFT may not use (8 atoms): 8 s on 4 vCPUs (Intel Xeon).", "The learned potential PET-OMat, screening and relaxations of candidate slabs, 4 runs (at most 128 atoms): from 55 s (1 face) to 12 min (13 faces) on 16 vCPUs (AMD EPYC), summing to 18 min.", "r²SCAN relaxation in a fixed cell, 2 runs (cell with vacuum): 44 s (32 atoms, 16 k-points, 6 steps) and 1.9 min (56 atoms, 8 k-points, 8 steps) on 4 vCPUs (Intel Xeon).", "r²SCAN relaxation in a fixed cell, 6 runs (cell with vacuum): from 21 s (48 atoms, 16 k-points, 4 steps) to 92 s (80 atoms, 40 k-points, 10 steps) on 16 vCPUs, summing to 5.5 min.", "r²SCAN single point, 12 runs: from 3 s (8 atoms, 144 k-points) to 3.4 min (56 atoms, 70 k-points, cell with vacuum) on 4 vCPUs, summing to 10 min.", "r²SCAN single point, 15 runs: from 8 s (48 atoms, 12 k-points, cell with vacuum) to 3.4 min (88 atoms, 70 k-points, cell with vacuum) on 16 vCPUs, summing to 15 min.", "r²SCAN single point with band energies, 2 runs (cell with vacuum): 32 s (48 atoms, 16 k-points, bands at 38 k-points) and 1.9 min (88 atoms, 70 k-points, bands at 21 k-points) on 16 vCPUs (AMD EPYC).", "r²SCAN single point with band energies, 2 runs (8 atoms, bands at 1 k-point): 3 s (147 k-points) and 3 s (5×5×5 k-mesh) on 4 vCPUs (Intel Xeon).", "HSE06 single point with band energies (8 atoms, 147 k-points, bands at 1 k-point): 6 s on 16 vCPUs (AMD EPYC).", "HSE06 single point, 3 runs (cell with vacuum): from 26 s (32 atoms, 9 k-points) to 60 s (56 atoms, 10 k-points) on 16 vCPUs, summing to 2.3 min.", "Together these used 13 vCPU-hours.", "These runs were for 6 cuts of its faces together."]}}